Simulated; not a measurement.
{"formula": "(CH3NH3)2NaRuBr6", "space_group": "C2/m", "property": "magnetic ground state among collinear orders", "method": {"name": "r²SCAN+rVV10", "program": "dft", "known_error": "On insulators without a U in our tests, it told rightly whether a magnet has a net moment or is an antiferromagnet in 124 of 135, missed measured ordered moments by 0.4 μB on average, and gave an order to 9 of 22 that really have none. Its competing phases and elements may have used any of our builds. Put on one zero, their energies agreed within 0.13 meV per atom in nine of ten, but about one magnetic run in fifty ended in another state."}, "notes": ["The moments are spins alone, and a site's is that within a sphere whose radius is about 0.4 of its atom's shortest bond.", "Without a U, the gap in r²SCAN+rVV10 of a compound with moments on an open d shell can be several times too narrow."], "caution": "Some of these results are doubtful; see the notes after them.", "structure": {"cell": {"a": 12.766, "b": 7.308, "c": 7.12, "beta": 90.57}, "sites": [["Na", "2a", 0, 0, 0], ["Ru", "2c", 0, 0, 0.5], ["C", "4i", 0.3282, 0, 0.8797], ["N", "4i", 0.3416, 0, 0.6716], ["H", "4i", 0.405, 0, 0.9465], ["H", "4i", 0.4194, 0, 0.6371], ["H", "8j", 0.1914, 0.3868, 0.39], ["H", "8j", 0.215, 0.3782, 0.0808], ["Br", "4i", 0.1618, 0, 0.2969], ["Br", "8j", 0.0784, 0.2438, 0.7091]], "relaxed_in": "r²SCAN+rVV10", "starting_structure": "a calculated one from the Open Quantum Materials Database"}, "values": {"magnetic_order": "ferromagnetic", "kind_of_order_is_decided_in_this_method": false, "net_moment_μB_per_formula_unit": 1.0, "magnetisation_T": 0.035, "site_moments_μB": {"Ru": 0.79}, "list_of_orders_from_another_structure_or_filling": [{"order": "spins opposed in all of the Ru–Ru pairs at 7.12 Å and half at 7.35 Å", "energy_meV_per_magnetic_atom": -0.5}, {"order": "spins opposed in all of the Ru–Ru pairs at 7.12 Å and none at 7.35 Å", "energy_meV_per_magnetic_atom": -0.1}, {"order": "parallel spins", "energy_meV_per_magnetic_atom": 0}, {"order": "spins opposed in all of the Ru–Ru pairs at 7.12 Å and all at 7.35 Å", "energy_meV_per_magnetic_atom": 0.6}]}, "ground_state": {"method": "r²SCAN+rVV10", "program": "dft", "energy_above_hull_meV_per_atom": 47}, "notes_on_the_results": {"notes": ["By their coarse meshes of k-points, the list's energies can be several meV off.", "The runs in the list of orders had another structure, spin state or filling of the orbitals than the ground state, so their energies don't measure the coupling of its spins.", "The crystal's relaxation began in space group P-3m1 with 24 atoms in the primitive cell, and didn't keep that symmetry.", "The magnetic order is undecided, since the lowest states are too close to rank with confidence. One of them has opposed spins and no net moment, and the values are for another. The spins lie 7.1 Å or more apart and hardly couple, so they would be paramagnetic at all but the lowest temperatures.", "No state is clearly lower than this one, of those found from 12 collinear starts. The list's distances and energies, per Ru, are from rougher runs with fewer k-points, on one structure close to the final one. With the two compared states relaxed and with the full k-points, the best other state lies 0.5 meV per Ru lower. That is so slight that parallel spins are shown by convention. In the rougher runs, an opposed order at −0.5 meV per Ru has a gap in r²SCAN+rVV10 that is 0.17 eV wider than parallel spins'. The list leaves out further states, from +0.7 up.", "The starting structure's symmetry leaves electrons in a partly filled degenerate level, so strains that split it were tried too, and led to this state.", "Parallel spins gain 135 meV per Ru on leaving the crystal's symmetry, under which the electrons share a degenerate level's orbitals equally. That comes from filling some of those orbitals rather than others, together with the distortion, and mostly from the filling if the atoms hardly move.", "Other spin states of Ru were relaxed from the one that is given, of a net 1 μB per Ru, with any net moment held. They kept its symmetry, so another distortion could lower them. The state of 3 μB lies 839 meV per Ru higher. Holding a net 5 μB per Ru in place of 1 costs 1.9 eV with no atom moved, so that wasn't relaxed.", "The ground state leaves out spin–orbit coupling, which is strong on Ru, and can change or remove the moments, and with them the order and any gap."]}}